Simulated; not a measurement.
{"formula": "TbVO4", "space_group": "I4_1/amd", "property": "relaxed structure and ground state", "method": {"name": "optB88-vdW", "program": "VASP 6.6.1", "in_general": "The crystal is relaxed with density functional theory in VASP, a plane-wave PAW code, using optB88-vdW, a nonlocal van der Waals functional, with spin. DFT starts from a learned potential's guess (PET-MAD or PET-OMat) where that lies near the starting structure, and from the starting structure too where the guess goes far. A few collinear magnetic orders are tried wherever a moment survives, and the relaxation keeps the starting symmetry unless such an order lowers it. All this is at 0 K, for perfectly ordered crystals, without zero-point energy, spin–orbit coupling or a Hubbard U. VASP gives the energies, forces and stresses, and our own optimiser moves the atoms and the cell, with the stress corrected for the finite cutoff.", "caveats": ["Holding 4f in the core can leave false steps in formation energy against La and Lu, which keep it in the valence. We haven't measured them in optB88-vdW. A frozen 4f shell overstates the lanthanides' contraction. In our r²SCAN tests against measured cells, insulators' volumes were typically 2% too large with Pr or Nd and 1 to 2% too small with Dy to Tm, against 0.5% too large with Y, La or Lu.", "Tb's filled 4f level can really lie above the anions' bands, and narrow the gap greatly. Tb₂O₃'s measured optical gap is 3.8 eV (quoted by Gillen et al., arXiv:1208.0503), while in our test HSE06 gave 5.1 with that shell frozen.", "Our PAW files hold the 4f electrons of Tb in the core, as those of a trivalent ion, so its 4f moments and levels are left out unless a method treats that shell by name."]}, "notes": ["Tb is calculated as trivalent, with its 4f electrons held in the core, so their moment and levels are left out."], "values": {"volume_Å3_per_atom": 13.59, "density_g_per_cm3": 5.58, "formation_energy_eV_per_atom": -3.303, "band_gap_eV": 2.88, "least_direct_gap_eV": 2.88, "magnetic_order_without_4f_moments": "none"}, "structure": {"origin_choice": 2, "cell": {"a": 7.183, "c": 6.324}, "sites": [["Tb", "4a", 0, 0.75, 0.125], ["V", "4b", 0, 0.25, 0.375], ["O", "16h", 0, 0.066, 0.2013]], "relaxed_in": "optB88-vdW", "starting_structure": "a measured one from the Crystallography Open Database", "before_relaxation": {"space_group": "I4_1/amd", "origin_choice": 2, "cell": {"a": 7.177, "c": 6.329}, "sites": [["Tb", "4a", 0, 0.75, 0.125], ["V", "4b", 0, 0.25, 0.375], ["O", "16h", 0, 0.065, 0.201]]}}, "measured": ["Measured at an unlisted temperature: a = 7.177 Å and c = 6.329 Å (Fuess and Kallel, Journal of Solid State Chemistry 5, 11, 1972; COD 1526059). The relaxed volume is 0.1% larger. In the measured cell, the relaxed fractional coordinates put every atom within 0.01 Å of its measured place."], "notes_on_the_results": {"notes": ["Relaxed TbVO₄: space group I4_1/amd, 12 atoms in the primitive cell, 13.59 Å³ per atom, 5.58 g/cm³", "Neighbours: Tb has 8 O (4 at 2.32 and 4 at 2.45 Å) [distorted TbO₈ triangular dodecahedron]. V has 4 O at 1.72 Å [VO₄ tetrahedron, angles 101 to 114°]. O has 1 V at 1.72 Å and 2 Tb at 2.32 and 2.45 Å. The shortest Tb–V distance is 3.16 Å, Tb–Tb 3.92 Å and V–V 3.92 Å.", "Formation energy: −3.303 eV per atom, from hcp Tb (space group P6_3/mmc), bcc V (space group Im-3m) and O₂ molecules.", "Holding 4f in the core can leave false steps in formation energy against La and Lu, which keep it in the valence. We haven't measured them in optB88-vdW. A frozen 4f shell overstates the lanthanides' contraction. In our r²SCAN tests against measured cells, insulators' volumes were typically 2% too large with Pr or Nd and 1 to 2% too small with Dy to Tm, against 0.5% too large with Y, La or Lu. Tb's filled 4f level can really lie above the anions' bands, and narrow the gap greatly. Tb₂O₃'s measured optical gap is 3.8 eV (quoted by Gillen et al., arXiv:1208.0503), while in our test HSE06 gave 5.1 with that shell frozen.", "Magnetism: no moments survive from a start with parallel spins. Tb's 4f moment is left out, since its 4f electrons are held in the core.", "Band gap (optB88-vdW): 2.88 eV, direct, at Γ."]}, "run_times": {"this_calculation": ["VASP, optB88-vdW single point, 2 runs (12 atoms): 54 s (3×3×3 k-mesh, spin-polarised, light settings) and 85 s (5×5×5 k-mesh) on 16 vCPUs (AMD EPYC).", "The learned potential PET-OMat, finite-difference Hessian to precondition DFT's relaxation (12 atoms): 10 s on 4 vCPUs (AMD EPYC).", "VASP, optB88-vdW relaxation (12 atoms, 3×3×3 k-mesh, 3 steps): 95 s on 16 vCPUs (AMD EPYC).", "VASP, optB88-vdW single point with band energies (12 atoms, 4×4×4 k-mesh, bands at 79 k-points): 2.1 min on 16 vCPUs (Intel Xeon).", "Together these used 97 vCPU-minutes."]}}